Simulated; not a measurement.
{"formula": "NdIr2", "space_group": "Fd-3m", "property": "relaxed structure and ground state", "method": {"name": "revPBE", "program": "our DFT code", "in_general": "The crystal is relaxed with density functional theory in our DFT code, a plane-wave PAW code, using revPBE, a GGA functional, with spin. DFT starts from a learned potential's guess (PET-MAD or PET-OMat) where that lies near the starting structure, and from the starting structure too where the guess goes far. A few collinear magnetic orders are tried wherever a moment survives, and the relaxation keeps the starting symmetry unless such an order lowers it. All this is at 0 K, for perfectly ordered crystals, without zero-point energy, spin–orbit coupling, a Hubbard U or long-range dispersion forces.", "caveats": ["Holding 4f in the core can leave false steps in formation energy against La and Lu, which keep it in the valence. We haven't measured them in revPBE. A frozen 4f shell overstates the lanthanides' contraction. In our r²SCAN tests against measured cells, insulators' volumes were typically 2% too large with Pr or Nd and 1 to 2% too small with Dy to Tm, against 0.5% too large with Y, La or Lu.", "Our PAW files hold the 4f electrons of Nd in the core, as those of a trivalent ion, so its 4f moments and levels are left out unless a method treats that shell by name."]}, "notes": ["Nd is calculated as trivalent, with its 4f electrons held in the core, so their moment and levels are left out. Its PAW file is pslibrary's, regenerated by Quantum ESPRESSO 7.5's atomic code with an added f projector that was set by agreement with VASP.", "Holding 4f in the core can leave false steps in formation energy against La and Lu, which keep it in the valence. We haven't measured them in revPBE. A frozen 4f shell overstates the lanthanides' contraction. In our r²SCAN tests against measured cells, insulators' volumes were typically 2% too large with Pr or Nd and 1 to 2% too small with Dy to Tm, against 0.5% too large with Y, La or Lu."], "structure": {"origin_choice": 2, "cell": {"a": 7.724}, "sites": [["Nd", "8a", 0.125, 0.125, 0.125], ["Ir", "16d", 0.5, 0.5, 0.5]], "relaxed_in": "revPBE", "starting_structure": "a measured one from the Crystallography Open Database", "before_relaxation": {"space_group": "Fd-3m", "origin_choice": 2, "cell": {"a": 7.605}, "sites": [["Nd", "8a", 0.125, 0.125, 0.125], ["Ir", "16d", 0.5, 0.5, 0.5]]}}, "values": {"volume_Å3_per_atom": 19.2, "density_g_per_cm3": 15.24, "formation_energy_eV_per_atom": -0.678, "band_gap_eV": 0.0, "magnetic_order_without_4f_moments": "none"}, "measured": ["Measured at an unlisted temperature: a = 7.605 Å (Lawrence et al., Physical Review B 29, 568, 1984; COD 1538594). The relaxed volume is 4.8% larger."], "notes_on_the_results": {"notes": ["Relaxed NdIr₂: space group Fd-3m, 6 atoms in the primitive cell, 19.20 Å³ per atom, 15.24 g/cm³", "Neighbours: Nd has 12 Ir at 3.20 Å and 4 Nd at 3.34 Å. Ir has 6 Ir at 2.73 Å and 6 Nd at 3.20 Å [icosahedron].", "Formation energy: −0.678 eV per atom, from double hcp Nd (space group P6_3/mmc) and fcc Ir (space group Fm-3m).", "Magnetism: no moments. No lower state came from starting with parallel spins. Nd's 4f moment is left out, since its 4f electrons are held in the core.", "Band gap (revPBE): none, so it is a metal. The density of states at the Fermi level, averaged over about 0.1 eV, is 0.47 per eV per atom."]}, "run_times": {"this_calculation": ["Our DFT code, revPBE single point, 5 runs (6 atoms): from 2 s (7×7×7 k-mesh, spin-polarised, light settings) to 6 s (9×9×9 k-mesh) on 4 vCPUs (AMD EPYC), summing to 19 s.", "Our DFT code, revPBE relaxation (6 atoms, 7×7×7 k-mesh, 5 steps): 7 s on 4 vCPUs (AMD EPYC).", "Our DFT code, revPBE single point with band energies (6 atoms, 7×7×7 k-mesh, bands at 72 k-points): 3 s on 4 vCPUs (AMD EPYC).", "Together these used 1.9 vCPU-minutes."]}}